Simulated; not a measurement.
{"formula": "Na5ErMo4O16", "space_group": "I4_1/a", "property": "infrared spectrum", "method": {"name": "r²SCAN, from the harmonic vibrations at Γ and the Born charges", "program": "our DFT code", "known_error": "In our tests of r²SCAN on 200 measured infrared and Raman lines of 41 crystals, half of the frequencies were within 1.6% and nine in ten within 7%, soft ones worst, but no intensity was compared with a measurement; none of those tests used our PAW files with 4f in the core."}, "notes": ["By symmetry, the optical modes are 18Ag + 20Bg + 20Eg, seen in Raman spectra alone; 19Au + 19Eu, seen in infrared spectra alone; and 18Bu, seen in neither.", "Only a few kinds of bond are examined in naming a mode's motion, so it may also stretch others.", "The lines are at their harmonic, transverse frequencies. Stability away from Γ wasn't calculated. Intensities are areas, averaged over directions and for a mole of the formula as it's written. A relative one has the largest as 100, and is null where symmetry forbids the line. Brackets give the direction of the field that is absorbed. Only the main shares of the kinetic energy are given.", "The remaining notes are on the crystal's structure and ground state.", "Er is calculated as trivalent, with its 4f electrons held in the core, so their moment and levels are left out. Its PAW file is pslibrary's, regenerated with an added f projector that was set by agreement with VASP.", "The gap in r²SCAN is usually too narrow, but the 4f levels that are left out, above all Pr's and Tb's, can really lie inside a wide gap, and make the real one narrower still."], "structure": {"origin_choice": 2, "cell": {"a": 11.342, "c": 11.294}, "sites": [["Na", "4a", 0, 0.25, 0.125], ["Na", "16f", 0.12, 0.0455, 0.8444], ["Er", "4b", 0, 0.25, 0.625], ["Mo", "16f", 0.0927, 0.0678, 0.364], ["O", "16f", 0.0309, 0.3977, 0.2755], ["O", "16f", 0.061, 0.3621, 0.7875], ["O", "16f", 0.0817, 0.428, 0.5607], ["O", "16f", 0.1802, 0.4654, 0.9791]], "relaxed_in": "r²SCAN", "starting_structure": "a calculated one from the Materials Project"}, "values": {"infrared_active_lines": 38, "strongest_line_cm-1": 768, "its_intensity_km_per_mol": 4723, "total_intensity_km_per_mol": 14957, "highest_polar_longitudinal_frequency_cm-1": 950, "lines": [{"frequency_cm-1": 68, "symmetry": "Bg", "relative_intensity": null, "raman_active": true, "kinetic_energy": "Mo 34%, O 32%, Er 29%"}, {"frequency_cm-1": 74, "symmetry": "Eg", "relative_intensity": null, "raman_active": true, "kinetic_energy": "Mo 37%, O 31%, Er 22%"}, {"frequency_cm-1": 76, "symmetry": "Ag", "relative_intensity": null, "raman_active": true, "kinetic_energy": "Mo 48%, O 36%, Na 15%", "motion": "shifts MoO₄ groups"}, {"frequency_cm-1": 81, "symmetry": "Bg", "relative_intensity": null, "raman_active": true, "kinetic_energy": "Mo 44%, O 31%", "motion": "shifts MoO₄ groups"}, {"frequency_cm-1": 84, "symmetry": "Bu", "relative_intensity": null, "raman_active": false, "kinetic_energy": "Mo 48%, O 43%", "motion": "shifts MoO₄ groups"}, {"frequency_cm-1": 87, "symmetry": "Ag", "relative_intensity": null, "raman_active": true, "kinetic_energy": "Mo 54%, O 36%", "motion": "shifts MoO₄ groups"}, {"frequency_cm-1": 88, "symmetry": "Eu (⊥ c)", "relative_intensity": 0, "raman_active": false, "kinetic_energy": "Mo 47%, O 32%", "motion": "shifts MoO₄ groups"}, {"frequency_cm-1": 97, "symmetry": "Eu (⊥ c)", "relative_intensity": 0, "raman_active": false, "kinetic_energy": "O 37%, Mo 25%, Na 24%"}, {"frequency_cm-1": 98, "symmetry": "Eg", "relative_intensity": null, "raman_active": true, "kinetic_energy": "Na 32%, O 28%, Mo 28%"}, {"frequency_cm-1": 99, "symmetry": "Au (∥ c)", "relative_intensity": 0, "raman_active": false, "kinetic_energy": "Mo 46%, O 26%", "motion": "shifts MoO₄ groups"}, {"frequency_cm-1": 111, "symmetry": "Bg", "relative_intensity": null, "raman_active": true, "kinetic_energy": "Mo 55%, O 27%, Na 18%", "motion": "shifts MoO₄ groups"}, {"frequency_cm-1": 114, "symmetry": "Bu", "relative_intensity": null, "raman_active": false, "kinetic_energy": "Mo 51%, O 40%", "motion": "shifts MoO₄ groups"}, {"frequency_cm-1": 115, "symmetry": "Eg", "relative_intensity": null, "raman_active": true, "kinetic_energy": "Na 38%, Mo 38%, O 22%"}, {"frequency_cm-1": 118, "symmetry": "Eu (⊥ c)", "relative_intensity": 0, "raman_active": false, "kinetic_energy": "Mo 37%, O 34%, Na 20%"}, {"frequency_cm-1": 118, "symmetry": "Ag", "relative_intensity": null, "raman_active": true, "kinetic_energy": "Mo 52%, O 37%", "motion": "shifts MoO₄ groups"}, {"frequency_cm-1": 121, "symmetry": "Au (∥ c)", "relative_intensity": 0, "raman_active": false, "kinetic_energy": "O 51%, Mo 27%"}, {"frequency_cm-1": 122, "symmetry": "Bu", "relative_intensity": null, "raman_active": false, "kinetic_energy": "Mo 61%, O 31%", "motion": "shifts MoO₄ groups"}, {"frequency_cm-1": 124, "symmetry": "Eu (⊥ c)", "relative_intensity": 0, "raman_active": false, "kinetic_energy": "Na 39%, O 27%, Er 17%"}, {"frequency_cm-1": 129, "symmetry": "Eg", "relative_intensity": null, "raman_active": true, "kinetic_energy": "Er 38%, Mo 27%, Na 18%"}, {"frequency_cm-1": 131, "symmetry": "Au (∥ c)", "relative_intensity": 0, "raman_active": false, "kinetic_energy": "O 48%, Mo 33%, Na 19%"}, {"frequency_cm-1": 139, "symmetry": "Au (∥ c)", "relative_intensity": 0, "raman_active": false, "kinetic_energy": "Na 34%, Er 32%, O 21%"}, {"frequency_cm-1": 141, "symmetry": "Bg", "relative_intensity": null, "raman_active": true, "kinetic_energy": "Mo 40%, O 25%, Er 18%"}, {"frequency_cm-1": 147, "symmetry": "Eg", "relative_intensity": null, "raman_active": true, "kinetic_energy": "Mo 40%, O 37%, Er 15%", "motion": "shifts MoO₄ groups"}, {"frequency_cm-1": 152, "symmetry": "Ag", "relative_intensity": null, "raman_active": true, "kinetic_energy": "Na 43%, O 37%, Mo 20%"}, {"frequency_cm-1": 157, "symmetry": "Bg", "relative_intensity": null, "raman_active": true, "kinetic_energy": "O 44%, Na 30%, Er 22%"}, {"frequency_cm-1": 157, "symmetry": "Eu (⊥ c)", "relative_intensity": 13, "raman_active": false, "kinetic_energy": "O 43%, Er 26%, Na 23%"}, {"frequency_cm-1": 161, "symmetry": "Bu", "relative_intensity": null, "raman_active": false, "kinetic_energy": "Na 74%, O 24%"}, {"frequency_cm-1": 165, "symmetry": "Eg", "relative_intensity": null, "raman_active": true, "kinetic_energy": "Na 62%, O 23%"}, {"frequency_cm-1": 168, "symmetry": "Bg", "relative_intensity": null, "raman_active": true, "kinetic_energy": "Na 86%"}, {"frequency_cm-1": 170, "symmetry": "Au (∥ c)", "relative_intensity": 2, "raman_active": false, "kinetic_energy": "Na 43%, O 27%, Er 18%"}, {"frequency_cm-1": 174, "symmetry": "Eu (⊥ c)", "relative_intensity": 0, "raman_active": false, "kinetic_energy": "O 55%, Na 42%"}, {"frequency_cm-1": 176, "symmetry": "Ag", "relative_intensity": null, "raman_active": true, "kinetic_energy": "Na 52%, O 39%"}, {"frequency_cm-1": 177, "symmetry": "Eg", "relative_intensity": null, "raman_active": true, "kinetic_energy": "O 73%, Na 21%", "motion": "turns MoO₄ groups"}, {"frequency_cm-1": 181, "symmetry": "Bu", "relative_intensity": null, "raman_active": false, "kinetic_energy": "O 71%, Mo 22%"}, {"frequency_cm-1": 185, "symmetry": "Au (∥ c)", "relative_intensity": 0, "raman_active": false, "kinetic_energy": "Na 76%"}, {"frequency_cm-1": 191, "symmetry": "Eu (⊥ c)", "relative_intensity": 2, "raman_active": false, "kinetic_energy": "Na 69%, O 23%"}, {"frequency_cm-1": 191, "symmetry": "Ag", "relative_intensity": null, "raman_active": true, "kinetic_energy": "O 61%, Na 33%", "motion": "turns MoO₄ groups"}, {"frequency_cm-1": 192, "symmetry": "Eg", "relative_intensity": null, "raman_active": true, "kinetic_energy": "Na 74%, O 21%"}, {"frequency_cm-1": 194, "symmetry": "Bu", "relative_intensity": null, "raman_active": false, "kinetic_energy": "Na 82%"}, {"frequency_cm-1": 194, "symmetry": "Bg", "relative_intensity": null, "raman_active": true, "kinetic_energy": "Na 90%"}, {"frequency_cm-1": 195, "symmetry": "Eu (⊥ c)", "relative_intensity": 11, "raman_active": false, "kinetic_energy": "Na 51%, O 39%"}, {"frequency_cm-1": 196, "symmetry": "Au (∥ c)", "relative_intensity": 3, "raman_active": false, "kinetic_energy": "O 61%, Na 31%"}, {"frequency_cm-1": 200, "symmetry": "Eg", "relative_intensity": null, "raman_active": true, "kinetic_energy": "O 47%, Na 45%"}, {"frequency_cm-1": 203, "symmetry": "Ag", "relative_intensity": null, "raman_active": true, "kinetic_energy": "Na 56%, O 37%"}, {"frequency_cm-1": 204, "symmetry": "Au (∥ c)", "relative_intensity": 0, "raman_active": false, "kinetic_energy": "Na 65%, O 33%"}, {"frequency_cm-1": 206, "symmetry": "Bg", "relative_intensity": null, "raman_active": true, "kinetic_energy": "O 67%, Na 21%", "motion": "turns MoO₄ groups"}, {"frequency_cm-1": 209, "symmetry": "Bu", "relative_intensity": null, "raman_active": false, "kinetic_energy": "O 88%", "motion": "turns MoO₄ groups"}, {"frequency_cm-1": 216, "symmetry": "Eu (⊥ c)", "relative_intensity": 2, "raman_active": false, "kinetic_energy": "O 55%, Na 35%"}, {"frequency_cm-1": 224, "symmetry": "Bg", "relative_intensity": null, "raman_active": true, "kinetic_energy": "O 58%, Na 31%"}, {"frequency_cm-1": 225, "symmetry": "Bu", "relative_intensity": null, "raman_active": false, "kinetic_energy": "O 76%, Na 22%", "motion": "turns MoO₄ groups"}, {"frequency_cm-1": 236, "symmetry": "Au (∥ c)", "relative_intensity": 6, "raman_active": false, "kinetic_energy": "O 84%"}, {"frequency_cm-1": 241, "symmetry": "Bu", "relative_intensity": null, "raman_active": false, "kinetic_energy": "Na 68%, O 24%"}, {"frequency_cm-1": 241, "symmetry": "Au (∥ c)", "relative_intensity": 2, "raman_active": false, "kinetic_energy": "Na 80%"}, {"frequency_cm-1": 244, "symmetry": "Ag", "relative_intensity": null, "raman_active": true, "kinetic_energy": "Na 66%, O 27%"}, {"frequency_cm-1": 246, "symmetry": "Eg", "relative_intensity": null, "raman_active": true, "kinetic_energy": "Na 72%, O 25%"}, {"frequency_cm-1": 247, "symmetry": "Bg", "relative_intensity": null, "raman_active": true, "kinetic_energy": "Na 49%, O 42%"}, {"frequency_cm-1": 250, "symmetry": "Ag", "relative_intensity": null, "raman_active": true, "kinetic_energy": "O 83%"}, {"frequency_cm-1": 253, "symmetry": "Eu (⊥ c)", "relative_intensity": 2, "raman_active": false, "kinetic_energy": "Na 59%, O 36%"}, {"frequency_cm-1": 253, "symmetry": "Bg", "relative_intensity": null, "raman_active": true, "kinetic_energy": "O 63%, Na 31%", "motion": "turns MoO₄ groups"}, {"frequency_cm-1": 254, "symmetry": "Eg", "relative_intensity": null, "raman_active": true, "kinetic_energy": "O 80%", "motion": "turns MoO₄ groups"}, {"frequency_cm-1": 277, "symmetry": "Bu", "relative_intensity": null, "raman_active": false, "kinetic_energy": "O 75%, Mo 18%", "motion": "bends MoO₄ groups"}, {"frequency_cm-1": 291, "symmetry": "Eu (⊥ c)", "relative_intensity": 2, "raman_active": false, "kinetic_energy": "O 87%", "motion": "bends MoO₄ groups"}, {"frequency_cm-1": 298, "symmetry": "Au (∥ c)", "relative_intensity": 2, "raman_active": false, "kinetic_energy": "O 86%", "motion": "bends MoO₄ groups"}, {"frequency_cm-1": 313, "symmetry": "Eg", "relative_intensity": null, "raman_active": true, "kinetic_energy": "O 86%", "motion": "bends MoO₄ groups"}, {"frequency_cm-1": 323, "symmetry": "Eu (⊥ c)", "relative_intensity": 9, "raman_active": false, "kinetic_energy": "O 90%", "motion": "bends MoO₄ groups"}, {"frequency_cm-1": 333, "symmetry": "Bg", "relative_intensity": null, "raman_active": true, "kinetic_energy": "O 96%", "motion": "bends MoO₄ groups"}, {"frequency_cm-1": 339, "symmetry": "Ag", "relative_intensity": null, "raman_active": true, "kinetic_energy": "O 97%", "motion": "bends MoO₄ groups"}, {"frequency_cm-1": 339, "symmetry": "Au (∥ c)", "relative_intensity": 2, "raman_active": false, "kinetic_energy": "O 91%", "motion": "bends MoO₄ groups"}, {"frequency_cm-1": 341, "symmetry": "Eg", "relative_intensity": null, "raman_active": true, "kinetic_energy": "O 93%", "motion": "bends MoO₄ groups"}, {"frequency_cm-1": 343, "symmetry": "Bu", "relative_intensity": null, "raman_active": false, "kinetic_energy": "O 95%", "motion": "bends MoO₄ groups"}, {"frequency_cm-1": 349, "symmetry": "Ag", "relative_intensity": null, "raman_active": true, "kinetic_energy": "O 99%", "motion": "bends MoO₄ groups"}, {"frequency_cm-1": 357, "symmetry": "Eg", "relative_intensity": null, "raman_active": true, "kinetic_energy": "O 93%", "motion": "bends MoO₄ groups"}, {"frequency_cm-1": 360, "symmetry": "Bg", "relative_intensity": null, "raman_active": true, "kinetic_energy": "O 93%", "motion": "bends MoO₄ groups"}, {"frequency_cm-1": 360, "symmetry": "Au (∥ c)", "relative_intensity": 0, "raman_active": false, "kinetic_energy": "O 93%", "motion": "bends MoO₄ groups"}, {"frequency_cm-1": 364, "symmetry": "Eu (⊥ c)", "relative_intensity": 0, "raman_active": false, "kinetic_energy": "O 91%", "motion": "bends MoO₄ groups"}, {"frequency_cm-1": 372, "symmetry": "Ag", "relative_intensity": null, "raman_active": true, "kinetic_energy": "O 89%", "motion": "bends MoO₄ groups"}, {"frequency_cm-1": 372, "symmetry": "Bu", "relative_intensity": null, "raman_active": false, "kinetic_energy": "O 92%", "motion": "bends MoO₄ groups"}, {"frequency_cm-1": 378, "symmetry": "Bg", "relative_intensity": null, "raman_active": true, "kinetic_energy": "O 84%", "motion": "bends MoO₄ groups"}, {"frequency_cm-1": 382, "symmetry": "Eg", "relative_intensity": null, "raman_active": true, "kinetic_energy": "O 92%", "motion": "bends MoO₄ groups"}, {"frequency_cm-1": 385, "symmetry": "Eu (⊥ c)", "relative_intensity": 0, "raman_active": false, "kinetic_energy": "O 93%", "motion": "bends MoO₄ groups"}, {"frequency_cm-1": 385, "symmetry": "Ag", "relative_intensity": null, "raman_active": true, "kinetic_energy": "O 91%", "motion": "bends MoO₄ groups"}, {"frequency_cm-1": 394, "symmetry": "Au (∥ c)", "relative_intensity": 0, "raman_active": false, "kinetic_energy": "O 88%", "motion": "bends MoO₄ groups"}, {"frequency_cm-1": 400, "symmetry": "Bg", "relative_intensity": null, "raman_active": true, "kinetic_energy": "O 94%", "motion": "bends MoO₄ groups"}, {"frequency_cm-1": 402, "symmetry": "Bu", "relative_intensity": null, "raman_active": false, "kinetic_energy": "O 94%", "motion": "bends MoO₄ groups"}, {"frequency_cm-1": 402, "symmetry": "Au (∥ c)", "relative_intensity": 4, "raman_active": false, "kinetic_energy": "O 96%", "motion": "bends MoO₄ groups"}, {"frequency_cm-1": 403, "symmetry": "Eg", "relative_intensity": null, "raman_active": true, "kinetic_energy": "O 95%", "motion": "bends MoO₄ groups"}, {"frequency_cm-1": 404, "symmetry": "Eu (⊥ c)", "relative_intensity": 1, "raman_active": false, "kinetic_energy": "O 91%", "motion": "bends MoO₄ groups"}, {"frequency_cm-1": 413, "symmetry": "Ag", "relative_intensity": null, "raman_active": true, "kinetic_energy": "O 92%", "motion": "bends MoO₄ groups"}, {"frequency_cm-1": 415, "symmetry": "Bg", "relative_intensity": null, "raman_active": true, "kinetic_energy": "O 97%", "motion": "bends MoO₄ groups"}, {"frequency_cm-1": 426, "symmetry": "Bu", "relative_intensity": null, "raman_active": false, "kinetic_energy": "O 93%", "motion": "bends MoO₄ groups"}, {"frequency_cm-1": 752, "symmetry": "Ag", "relative_intensity": null, "raman_active": true, "kinetic_energy": "O 79%, Mo 21%", "motion": "stretches Mo–O antisymmetrically"}, {"frequency_cm-1": 768, "symmetry": "Eu (⊥ c)", "relative_intensity": 100, "raman_active": false, "kinetic_energy": "O 78%, Mo 22%", "motion": "stretches Mo–O antisymmetrically"}, {"frequency_cm-1": 771, "symmetry": "Bg", "relative_intensity": null, "raman_active": true, "kinetic_energy": "O 78%, Mo 22%", "motion": "stretches Mo–O antisymmetrically"}, {"frequency_cm-1": 778, "symmetry": "Eg", "relative_intensity": null, "raman_active": true, "kinetic_energy": "O 80%, Mo 20%", "motion": "stretches Mo–O antisymmetrically"}, {"frequency_cm-1": 793, "symmetry": "Au (∥ c)", "relative_intensity": 79, "raman_active": false, "kinetic_energy": "O 82%, Mo 18%", "motion": "stretches Mo–O antisymmetrically"}, {"frequency_cm-1": 803, "symmetry": "Au (∥ c)", "relative_intensity": 0, "raman_active": false, "kinetic_energy": "O 81%, Mo 19%", "motion": "stretches Mo–O antisymmetrically"}, {"frequency_cm-1": 803, "symmetry": "Bu", "relative_intensity": null, "raman_active": false, "kinetic_energy": "O 82%, Mo 18%", "motion": "stretches Mo–O antisymmetrically"}, {"frequency_cm-1": 813, "symmetry": "Eg", "relative_intensity": null, "raman_active": true, "kinetic_energy": "O 81%, Mo 19%", "motion": "stretches Mo–O antisymmetrically"}, {"frequency_cm-1": 833, "symmetry": "Bg", "relative_intensity": null, "raman_active": true, "kinetic_energy": "O 81%, Mo 19%", "motion": "stretches Mo–O antisymmetrically"}, {"frequency_cm-1": 834, "symmetry": "Eu (⊥ c)", "relative_intensity": 43, "raman_active": false, "kinetic_energy": "O 79%, Mo 21%", "motion": "stretches Mo–O antisymmetrically"}, {"frequency_cm-1": 846, "symmetry": "Ag", "relative_intensity": null, "raman_active": true, "kinetic_energy": "O 79%, Mo 21%", "motion": "stretches Mo–O antisymmetrically"}, {"frequency_cm-1": 849, "symmetry": "Eu (⊥ c)", "relative_intensity": 14, "raman_active": false, "kinetic_energy": "O 86%", "motion": "stretches Mo–O antisymmetrically"}, {"frequency_cm-1": 849, "symmetry": "Bg", "relative_intensity": null, "raman_active": true, "kinetic_energy": "O 82%, Mo 18%", "motion": "stretches Mo–O antisymmetrically"}, {"frequency_cm-1": 869, "symmetry": "Bu", "relative_intensity": null, "raman_active": false, "kinetic_energy": "O 84%, Mo 16%", "motion": "stretches Mo–O antisymmetrically"}, {"frequency_cm-1": 877, "symmetry": "Ag", "relative_intensity": null, "raman_active": true, "kinetic_energy": "O 90%", "motion": "stretches Mo–O"}, {"frequency_cm-1": 882, "symmetry": "Eg", "relative_intensity": null, "raman_active": true, "kinetic_energy": "O 87%", "motion": "stretches Mo–O"}, {"frequency_cm-1": 896, "symmetry": "Au (∥ c)", "relative_intensity": 0, "raman_active": false, "kinetic_energy": "O 91%", "motion": "stretches Mo–O"}, {"frequency_cm-1": 903, "symmetry": "Bu", "relative_intensity": null, "raman_active": false, "kinetic_energy": "O 81%, Mo 19%", "motion": "stretches Mo–O antisymmetrically"}, {"frequency_cm-1": 925, "symmetry": "Bu", "relative_intensity": null, "raman_active": false, "kinetic_energy": "O 95%", "motion": "stretches Mo–O"}, {"frequency_cm-1": 928, "symmetry": "Eu (⊥ c)", "relative_intensity": 6, "raman_active": false, "kinetic_energy": "O 96%", "motion": "stretches Mo–O"}, {"frequency_cm-1": 929, "symmetry": "Au (∥ c)", "relative_intensity": 7, "raman_active": false, "kinetic_energy": "O 88%", "motion": "stretches Mo–O"}, {"frequency_cm-1": 934, "symmetry": "Bg", "relative_intensity": null, "raman_active": true, "kinetic_energy": "O 94%", "motion": "stretches Mo–O"}, {"frequency_cm-1": 934, "symmetry": "Ag", "relative_intensity": null, "raman_active": true, "kinetic_energy": "O 91%", "motion": "stretches Mo–O"}, {"frequency_cm-1": 936, "symmetry": "Eg", "relative_intensity": null, "raman_active": true, "kinetic_energy": "O 91%", "motion": "stretches Mo–O"}]}, "ground_state": {"method": "r²SCAN", "program": "our DFT code", "energy_above_hull_meV_per_atom": 0, "magnetic_order_without_4f_moments": "none"}, "notes_on_the_results": {"notes": ["The Born charges, as means over directions and each element's atoms, are 1.20 for Na, 4.43 for Er, 4.06 for Mo and −1.67 for O. A line's dipole needn't follow from the mean Born charges, since their principal values run from 1.00 to 1.51 for Na and from −3.60 to −0.66 for O."]}, "run_times": {"this_property": ["Our DFT code, r²SCAN DFPT Γ-point phonons, permittivity and Born charges with their ground state (52 atoms, 16 k-points): 24 min on 16 vCPUs (AMD EPYC)."]}}